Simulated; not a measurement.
{"formula": "Ag8Sn3", "space_group": "C2/m", "property": "optical response and colour of a metal", "method": {"name": "r²SCAN", "program": "dft", "known_error": "In our tests on 21 metals, its reflectance near 633 nm missed the measured one by 4 percentage points in the median, but by 19 to 28 in copper, TiN and AuAl₂, and in an earlier test by 38 in VN."}, "notes": ["The spectrum is that of independent particles, without local fields or spin–orbit coupling. The free electrons' damping isn't calculated, but taken as 0.1 eV. The transitions between bands are smeared by 0.1 eV, and their lifetimes, which would smooth peaks and dips, are left out.", "A reflectance is a flat surface's at normal incidence, and the colour is that of its mirror reflection in daylight. They and ε are means over polarisations. The film is free-standing and has that mean ε, and the sunlight is AM1.5G. The sphere is far smaller than the wavelength, and a value for a range is a mean over photon energy.", "r²SCAN puts the filled d bands of Ag too high, so any transitions from them begin too low, in a true metal by some tenths of an eV.", "The lowest plasmon is taken as the first energy at which ε₁ rises through zero with an ε₂ under 2, or under 5 if that zero is sharp. The strongest peak of energy loss can lie far higher. Over 8 eV ε₁ often grazes zero, so the plasmon can be many eV wide, and another zero could have counted. Its energy hasn't been tested against measurement.", "The remaining notes are on the crystal's structure and ground state.", "r²SCAN puts grey tin, the reference for Sn, about 0.1 eV per atom too far below white tin, the metal (against the real difference in Mehl et al., arXiv:2010.07168). So a metal's formation energy can be about 0.1 eV too high for each Sn atom, as our fit to measured intermetallics also finds, with a wide scatter. That changes its energy above the hull only where elemental Sn is a competing phase."], "values": {"unscreened_plasma_energy_of_free_electrons_eV": 6.04, "least_unscreened_plasma_energy_over_polarisations_eV": 4.88, "polarisation_of_plasmon_and_onset": "in the direction in which the crystal conducts best", "lowest_plasmon_eV": 9.08, "interband_onset_eV": null, "reflectance_percent": {"450 nm": 65, "550 nm": 70, "633 nm": 73, "650 nm": 73}, "permittivity_at_633_nm": {"ε1": -16, "ε2": 17}, "interband_ε2": {"0.5 eV": 119, "0.75 eV": 64, "1 eV": 41, "1.25 eV": 27, "1.5 eV": 22, "2 eV": 16, "3 eV": 9.5, "5 eV": 4.1}, "plasmonic_quality_−ε1/ε2_at_633_nm": 0.92, "colour_CIELAB": {"L*": 87, "a*": 1, "b*": 4, "C*": 4}, "sunlight_absorbed_by_an_opaque_piece_percent": 24, "daylight_through_a_10_nm_film_percent": 25, "width_of_hyperbolic_range_eV": 0.0, "absorption_of_a_small_sphere_in_water_um2_per_um3": {"400 to 700 nm": 16, "700 to 1350 nm": 3.0}, "mean_interband_ε2_from_800_to_2500_nm": 48}, "structure": {"cell": {"a": 9.368, "b": 4.238, "c": 10.916, "beta": 103.84}, "sites": [["Ag", "4i", 0.1775, 0, 0.2707], ["Ag", "4i", 0.2755, 0, 0.9112], ["Ag", "4i", 0.3637, 0, 0.5475], ["Ag", "4i", 0.4531, 0, 0.1809], ["Sn", "2a", 0, 0, 0], ["Sn", "4i", 0.0988, 0, 0.6433]], "relaxed_in": "r²SCAN", "starting_structure": "a calculated one from the Alexandria database"}, "ground_state": {"method": "r²SCAN", "program": "dft", "energy_above_hull_meV_per_atom": 54, "magnetic_order": "none"}, "notes_on_the_results": {"notes": ["The free electrons' plasma energy is 6.04 eV (6.7 at 32° from c, 6.4 along b and 4.9 at 19° from a). The plasmon is given for light polarised in the direction in which the crystal conducts best. With the transitions between bands, the lowest plasmon lies at 9.08 eV, where that polarisation's ε₁ rises through zero and ε₂, with the free electrons' part, is 1.7.", "For light polarised in the direction in which the crystal conducts best, the ε₂ of the transitions between bands is already over 1 at 0.3 eV, the lowest energy that is looked at, so no onset is given. A clear window, in which it stays under 1 just above the plasmon, is looked for only where the plasmon lies under 5 eV.", "At 633 nm, by axis, ε is −20 + 14i at 42° from c, −14 + 15i along b and −13 + 22i at 28° from a. Depending on the polarisation, the reflectance runs from 68 to 79%, a contrast of 11 points.", "The absorption of a small sphere of it in water has no strong, clear peak between 0.5 and 5 eV, but rises to 114 μm² per μm³ by 5 eV. The sphere's plasmon needs ε₁ near −3.5 and a small ε₂."]}, "run_times": {"this_property": ["r²SCAN single point with independent-particle optics (11 atoms, 300 k-points, 161 bands, k·p interpolation between the k-points): 73 s on 16 vCPUs (AMD EPYC)."]}}